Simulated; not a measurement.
{"formula": "GdNiP", "space_group": "P6_3/mmc", "property": "surface energy and work function", "of": {"face": "(0 0 0 1)", "termination": "half a plane of Gd, with NiP at 1.98 Å beneath it as cut", "pattern": "2 of 2 that end so"}, "method": {"name": "r²SCAN on a slab", "program": "dft", "known_error": "In our r²SCAN tests on four faces of Fe and Ni, work functions were 0.25 to 1.0 eV too low, and Fe's mean surface energy matched measurement; other magnets' are untested."}, "notes": ["The slab was started in the crystal's magnetic order, and no other was tried at the face.", "The surface stress is rough: in our test on one face of a metal, it went from 0.8 to 1.9 N/m with the mesh and the thickness.", "The moments are sizes, for each element's outermost atoms, however deep those lie. Each is within a sphere whose radius is about 0.4 of its atom's shortest bond, so a change in that bond at the face changes the value by that alone.", "The cut leaves half of one plane on each side, and a face that ends in a whole plane can have very different values.", "The cut breaks 22.9 Gd–Ni (3.00 Å) and 22.9 Gd–P (2.98 Å) bonds per nm², for the two new faces together.", "The slab is bare and stoichiometric. A learned potential (PET-OMat, with Tb for Gd) chose its cut and starting positions, from which r²SCAN relaxed it. A reconstruction may have been missed, and no other thickness was tried.", "The remaining notes are on the crystal's structure and ground state.", "r²SCAN can choose the wrong magnetic order in a metal."], "structure": {"cell": {"a": 3.887, "c": 15.821}, "sites": [["Gd", "2a", 0, 0, 0], ["Gd", "2b", 0, 0, 0.25], ["Ni", "4f", "1/3", "2/3", 0.1259], ["P", "4f", "1/3", "2/3", 0.624]], "relaxed_in": "r²SCAN", "starting_structure": "a calculated one from the Open Quantum Materials Database", "slab": {"atoms": 24, "thickness_A": 15.8, "surface_cell": {"a": 3.89, "b": 6.73, "gamma": 90.0}}}, "values": {"surface_energy_J_per_m2": 1.85, "work_function_eV": 2.87, "tensile_surface_stress_averaged_over_directions_N_per_m": 0.6, "outer_atoms_move_out_from_slab_middle_A": {"Gd": -0.3}, "moment_within_spheres_of_topmost_atoms_μB": {"Gd": 7.12}, "their_moment_within_spheres_in_the_crystal_μB": {"Gd": 7.11}}, "ground_state": {"method": "r²SCAN", "program": "dft", "energy_above_hull_meV_per_atom": 0, "magnetic_order": "ferromagnetic"}, "notes_on_the_results": {"notes": ["Another cut of this face gives 1.81 J/m², as the mean of its two sides.", "Another cut of this face gives 1.82 J/m²."]}, "run_times": {"this_property": ["The learned potential PET-OMat, first guess at the structure, which DFT may not use (12 atoms): 17 s on 4 vCPUs (AMD EPYC).", "The learned potential PET-OMat, screening and relaxations of candidate slabs, 3 runs (at most 96 atoms): from 26 s (1 face) to 3.5 min (13 faces) on 16 vCPUs, summing to 4.8 min.", "r²SCAN relaxation in a fixed cell, 6 runs (spin-polarised, cell with vacuum): from 22 s (12 atoms, 100 k-points, 4 steps) to 4.2 min (60 atoms, 20 k-points, 5 steps) on 16 vCPUs (AMD EPYC), summing to 14 min.", "r²SCAN single point, 8 runs (spin-polarised): from 23 s (12 atoms, 196 k-points, cell with vacuum) to 4.9 min (60 atoms, 42 k-points, cell with vacuum) on 16 vCPUs (AMD EPYC), summing to 18 min.", "r²SCAN single point (12 atoms, 1,092 k-points, spin-polarised): 3.0 min on 16 vCPUs (AMD EPYC).", "r²SCAN single point (24 atoms, 630 k-points, spin-polarised): 6 s on one H100 GPU.", "Together these used 11 vCPU-hours and 6 s of an H100.", "These runs were for 6 cuts of its faces together."]}}